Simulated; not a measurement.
{"material": "amorphous SiO₂/largely crystalline HfO₂ with an oxide layer of 50% Sc and 50% Ta, at 10.9×10¹⁴ cations/cm²", "family": "thinner and thicker dipole layers between amorphous silica and largely crystalline hafnia", "design": {"dopant": "Ta", "codopant": "Sc", "share": 50, "cations": 12}, "added_cations_1e14_per_cm2": {"Sc": 5.44, "Ta": 5.44}, "method": "Learned potentials made this structure. NEP89 quenched the two films, and PET-MAD relaxed them, and then, with every mass set to 25 u, melted the middle of the stack at 5000 K, held it at 3200 K for 4.5 ps, cooled it to 1400 K in 9 ps and then to 100 K, and relaxed it. r²SCAN at 500 eV (PAW, Γ point, dipole correction) then relaxed it for up to 12 steps, towards 0.12 eV/Å. Atoms tagged 0 stayed where the potentials put them, and those tagged 2 moved as one body. The undoped stacks' and crystalline oxides' values were calculated beforehand in the DFT code, with the same PAW files. A threshold shift is the vacuum step of a blank, which is the same stack with a layer of HfO₂, less this stack's. The blank's layer has as many cations as this one. What HSE06 adds to the blank is taken from a blank with eight. No cell was tested for whether bonds still join the silica to the hafnia.", "check_against_measurements": "At this dose the method failed its check. With La, Al and Y, mean shifts from the blank were 0.37 V off, where predicting no shift gives 0.29, though the three came out in the measured order. From the stack with no layer, which wasn't the check's zero, they were 0.20 V off. The measured values were interpolated or scaled from other doses, and the other elements and quantities are unchecked at this one. Measured with Sc alone, in other stacks: −0.05 V for a whole film of its oxide, with fixed charge taken out (Adachi et al., ECS Transactions 11(4), 157, 2007). Measured with Ta alone, in other stacks: about +0.1 V from a cap of unknown dose (Sato et al., VLSI Symposium 2008).", "limits": "There is no silicon channel, gate metal or fixed charge, and the layer was put at the interface by hand. The potentials have no explicit long-range electrostatics. PET-MAD's energies favour large dipoles more than r²SCAN's do, so it probably exaggerates differences between layers. The slab's free faces can set its gap. The melt's height is fixed by an assumed volume for each oxide, which the added thickness mostly repeats.", "note": "This is one small glass. Its step scatters from glass to glass by 0.6 to 1.2 V, depending on the layer, so only the mean of many is a prediction. A state's shares are as the DFT code divides it among the atoms, and another division would give other shares.", "zero_of_the_shifts": "The blank only adds HfO₂ to HfO₂, which should shift nothing, yet its vacuum step lies 0.41 ± 0.05 V from that of the stack with no layer, for an unknown cause. So the zero of these shifts is unsure by about that much, and those from the blank were mostly more negative than the measured ones. This layer's mean shift is negative from the blank and positive from the stack with no layer, so the calculation doesn't show which way it moves a threshold.", "threshold_shift_of_all_cells_V": {"mean": -0.111, "standard_error": 0.075, "cells": 128, "mean_from_the_stack_with_no_layer": 0.299}, "r2SCAN": {"vacuum_step_hafnia_less_silica_eV": -1.647, "slab_gap_eV": 3.81, "highest_filled_state_shares": {"O": 0.94, "Si": 0.01, "Hf": 0.03, "Sc": 0.01, "Ta": 0.01}, "lowest_empty_state_shares": {"O": 0.36, "Si": 0.01, "Hf": 0.03, "Sc": 0.06, "Ta": 0.54}, "threshold_shift_V": 0.083, "largest_force_left_eV_per_angstrom": 0.074, "dopants": {"Sc": {"effective_coordination_number": 4.49, "oxygen_bond_angstrom": 2.052, "share_of_its_oxygens_on_Si": 0.65, "share_of_its_oxygens_on_Hf": 0.13}, "Ta": {"effective_coordination_number": 5.12, "oxygen_bond_angstrom": 1.946, "share_of_its_oxygens_on_Si": 0.17, "share_of_its_oxygens_on_Hf": 0.35}}, "Si_O_Si_bridges": 40, "oxygens_on_one_Si": 16, "O_O_bonds": 0}, "structure_from_the_learned_potentials": {"cell_angstrom": [10.5, 10.5, 31.0], "elements": "O O O O O O Si O O O O O Si Si O O Si O O Si O O Si Si O O O Si O Si Si O O O O O Si O O O Si O O Si Si Si O Si Si Si Si Si O O Si Si O O O O O Si O O Si O O O O O O O Hf O Hf Hf O Hf Hf Hf O Hf O O O O O O O Hf Hf O Hf Hf O O O O Hf O O O Hf O O O O Hf O O O O O Hf O O O Hf Hf Hf O Hf O O O Hf Hf O O O O O O O O O O Hf Hf O O O Hf O O O O Sc O O O Sc O Sc O Ta O Sc O O Ta Sc O Sc O O O Ta O O Ta O Ta O O O O O O Ta", "tags": "110111010000111101000011111101010110011010100010111110011111100110000001211121212222122121212111212211212112111221112111122221221122122221211122111111111111111111111111111111111111", "positions_angstrom": [[8.904, 4.546, 10.592], [9.913, 2.678, 16.702], [5.738, 10.232, 6.452], [1.624, 8.754, 11.861], [4.074, 4.985, 10.497], [4.679, 2.655, 9.492], [6.43, 6.566, 7.68], [4.72, 0.396, 13.271], [1.25, 0.537, 7.565], [0.655, 1.933, 5.445], [3.642, 8.702, 6.89], [6.142, 5.999, 9.202], [9.054, 1.269, 16.868], [4.834, 6.392, 10.169], [10.054, 1.347, 9.254], [4.278, 1.288, 15.475], [0.728, 7.141, 8.081], [2.216, 1.83, 9.637], [9.621, 7.134, 5.534], [8.644, 1.46, 8.419], [10.139, 5.967, 7.838], [3.02, 0.403, 5.772], [4.422, 6.914, 13.314], [9.647, 3.715, 15.393], [8.186, 5.547, 12.897], [0.604, 4.443, 15.406], [9.75, 9.004, 10.767], [1.556, 9.902, 13.016], [0.461, 9.756, 5.339], [7.961, 2.146, 13.419], [0.999, 1.764, 8.602], [4.969, 7.0, 11.71], [2.16, 6.698, 7.429], [1.066, 7.433, 9.628], [5.633, 3.742, 16.41], [4.944, 6.432, 6.966], [1.363, 0.512, 5.948], [7.752, 2.517, 9.272], [7.582, 0.548, 13.583], [7.773, 0.113, 8.193], [3.767, 1.335, 9.529], [8.379, 9.39, 6.023], [3.564, 7.077, 16.285], [7.14, 9.61, 7.08], [4.124, 10.233, 6.829], [3.674, 7.267, 7.601], [4.056, 2.791, 12.055], [10.28, 2.947, 6.429], [0.471, 7.94, 11.029], [8.216, 8.573, 11.1], [3.739, 1.21, 12.263], [7.85, 3.312, 10.671], [10.375, 6.608, 11.779], [0.056, 8.493, 7.486], [9.87, 8.713, 6.033], [4.806, 3.585, 10.814], [2.196, 0.845, 12.568], [8.276, 2.277, 11.833], [5.187, 5.826, 14.285], [8.094, 7.022, 10.648], [6.365, 3.853, 11.093], [9.252, 5.818, 6.482], [8.962, 2.128, 6.967], [6.978, 9.508, 10.666], [8.897, 5.894, 11.521], [9.746, 4.379, 5.838], [3.961, 7.389, 9.196], [6.796, 8.162, 7.743], [7.65, 5.815, 6.888], [4.055, 0.388, 8.323], [0.745, 3.134, 7.745], [4.141, 0.482, 10.858], [5.172, 6.761, 24.131], [1.675, 4.214, 18.7], [5.122, 0.454, 20.061], [8.914, 5.885, 20.227], [5.171, 2.877, 25.604], [6.888, 8.291, 21.458], [3.421, 4.173, 25.234], [1.548, 0.481, 19.391], [1.672, 2.878, 25.606], [6.922, 9.424, 25.231], [10.422, 0.394, 23.845], [6.921, 2.924, 23.65], [6.877, 9.624, 19.856], [5.174, 8.13, 25.602], [5.171, 0.07, 25.656], [3.331, 1.617, 20.04], [3.419, 2.923, 23.649], [1.689, 5.766, 19.908], [3.421, 9.424, 25.231], [8.579, 9.419, 21.762], [6.919, 4.174, 25.234], [10.366, 3.0, 21.445], [5.147, 6.988, 21.99], [8.375, 4.048, 20.812], [3.421, 0.396, 23.842], [6.837, 1.638, 20.102], [8.669, 6.76, 24.132], [10.425, 8.174, 23.645], [1.793, 9.739, 21.553], [8.745, 1.706, 21.944], [10.422, 9.421, 25.233], [1.669, 2.246, 22.072], [3.422, 5.646, 23.845], [3.152, 4.827, 20.92], [5.088, 9.509, 21.569], [1.671, 6.76, 24.129], [7.59, 1.537, 16.202], [9.66, 5.868, 18.264], [6.932, 6.641, 20.062], [8.672, 8.129, 25.603], [8.671, 0.07, 25.661], [6.942, 2.9, 21.569], [0.278, 2.008, 19.861], [5.457, 4.109, 21.139], [10.422, 2.921, 23.652], [8.497, 0.336, 20.221], [0.043, 8.616, 21.575], [3.48, 2.945, 21.519], [1.628, 1.22, 17.443], [5.172, 1.51, 24.131], [3.422, 8.173, 23.647], [1.671, 5.319, 25.657], [5.171, 5.32, 25.658], [5.014, 5.827, 20.29], [1.671, 1.51, 24.133], [8.673, 2.879, 25.606], [6.432, 6.405, 16.573], [5.121, 1.692, 21.979], [8.668, 5.319, 25.66], [6.92, 5.646, 23.844], [1.682, 7.133, 21.978], [6.925, 8.174, 23.646], [1.671, 8.128, 25.601], [6.924, 0.398, 23.844], [1.672, 0.069, 25.659], [3.311, 8.489, 21.572], [10.42, 4.174, 25.236], [4.943, 8.448, 13.78], [0.175, 4.921, 20.956], [8.696, 6.931, 21.961], [8.673, 1.511, 24.135], [10.419, 5.646, 23.846], [0.097, 10.01, 13.598], [3.416, 7.211, 19.939], [9.756, 0.072, 16.031], [1.528, 3.303, 17.081], [9.344, 2.64, 14.18], [8.45, 4.7, 15.665], [5.184, 8.169, 18.079], [1.236, 10.067, 16.226], [1.149, 9.219, 18.08], [6.278, 9.729, 12.462], [2.429, 9.581, 14.391], [6.928, 8.156, 16.918], [4.576, 5.373, 18.366], [7.057, 4.955, 14.339], [3.415, 9.688, 19.424], [5.887, 9.709, 16.076], [10.375, 7.548, 17.811], [8.841, 9.629, 14.303], [10.348, 10.03, 20.109], [1.874, 6.159, 15.264], [3.018, 4.54, 16.097], [3.278, 9.601, 16.677], [0.006, 7.378, 19.958], [5.762, 1.897, 16.464], [7.867, 8.272, 15.366], [8.565, 8.289, 17.919], [4.309, 9.894, 15.058], [5.305, 1.259, 18.088], [3.32, 8.212, 18.068], [1.808, 6.82, 18.103], [7.98, 8.618, 12.735], [8.811, 0.848, 18.353], [0.454, 7.656, 16.005], [6.725, 3.02, 13.942], [2.855, 6.647, 13.605], [4.638, 5.449, 16.526]]}, "structure_after_r2SCAN": {"cell_angstrom": [10.5, 10.5, 31.0], "elements": "O O O O O O Si O O O O O Si Si O O Si O O Si O O Si Si O O O Si O Si Si O O O O O Si O O O Si O O Si Si Si O Si Si Si Si Si O O Si Si O O O O O Si O O Si O O O O O O O Hf O Hf Hf O Hf Hf Hf O Hf O O O O O O O Hf Hf O Hf Hf O O O O Hf O O O Hf O O O O Hf O O O O O Hf O O O Hf Hf Hf O Hf O O O Hf Hf O O O O O O O O O O Hf Hf O O O Hf O O O O Sc O O O Sc O Sc O Ta O Sc O O Ta Sc O Sc O O O Ta O O Ta O Ta O O O O O O Ta", "tags": "110111010000111101000011111101010110011010100010111110011111100110000001211121212222122121212111212211212112111221112111122221221122122221211122111111111111111111111111111111111111", "positions_angstrom": [[8.92, 4.581, 10.602], [10.076, 2.754, 16.701], [5.738, 10.232, 6.452], [1.696, 8.741, 11.883], [4.053, 5.004, 10.471], [4.679, 2.69, 9.45], [6.43, 6.566, 7.68], [4.771, 0.466, 13.254], [1.25, 0.537, 7.565], [0.655, 1.933, 5.445], [3.642, 8.702, 6.89], [6.142, 5.999, 9.202], [9.226, 1.339, 16.86], [4.837, 6.4, 10.166], [10.056, 1.338, 9.248], [4.472, 1.349, 15.469], [0.728, 7.141, 8.081], [2.224, 1.833, 9.628], [9.621, 7.134, 5.534], [8.644, 1.46, 8.419], [10.139, 5.967, 7.838], [3.02, 0.403, 5.772], [4.505, 6.966, 13.312], [9.798, 3.797, 15.401], [8.246, 5.538, 12.942], [0.756, 4.519, 15.417], [9.805, 9.006, 10.791], [1.621, 9.931, 13.005], [0.461, 9.756, 5.339], [8.034, 2.236, 13.476], [0.999, 1.764, 8.602], [5.008, 6.983, 11.707], [2.16, 6.698, 7.429], [1.074, 7.431, 9.628], [5.778, 3.903, 16.436], [4.944, 6.432, 6.966], [1.363, 0.512, 5.948], [7.774, 2.522, 9.296], [7.669, 0.632, 13.616], [7.773, 0.113, 8.193], [3.78, 1.362, 9.507], [8.379, 9.39, 6.023], [3.731, 7.231, 16.289], [7.14, 9.61, 7.08], [4.124, 10.233, 6.829], [3.674, 7.267, 7.601], [4.083, 2.83, 12.028], [10.28, 2.947, 6.429], [0.525, 7.944, 11.05], [8.271, 8.599, 11.135], [3.787, 1.248, 12.233], [7.858, 3.356, 10.676], [10.415, 6.617, 11.801], [0.056, 8.493, 7.486], [9.87, 8.713, 6.033], [4.809, 3.619, 10.774], [2.251, 0.866, 12.52], [8.263, 2.366, 11.88], [5.287, 5.921, 14.313], [8.112, 7.046, 10.714], [6.364, 3.894, 11.064], [9.252, 5.818, 6.482], [8.962, 2.128, 6.967], [7.057, 9.553, 10.673], [8.934, 5.909, 11.556], [9.746, 4.379, 5.838], [3.961, 7.389, 9.196], [6.796, 8.162, 7.743], [7.65, 5.815, 6.888], [4.055, 0.388, 8.323], [0.745, 3.134, 7.745], [4.206, 0.528, 10.834], [5.367, 7.087, 24.187], [1.824, 4.292, 18.793], [5.334, 0.694, 20.041], [9.111, 6.095, 20.278], [5.366, 3.203, 25.66], [7.086, 8.577, 21.488], [3.617, 4.499, 25.29], [1.717, 0.593, 19.5], [1.867, 3.204, 25.663], [7.118, 9.75, 25.288], [10.617, 0.72, 23.902], [7.117, 3.249, 23.706], [7.101, 9.868, 19.9], [5.369, 8.455, 25.658], [5.367, 0.395, 25.712], [3.526, 1.814, 20.098], [3.615, 3.248, 23.706], [1.879, 5.901, 19.914], [3.617, 9.749, 25.288], [8.769, 9.71, 21.828], [7.115, 4.499, 25.29], [10.543, 3.228, 21.521], [5.323, 7.271, 22.029], [8.575, 4.283, 20.888], [3.617, 0.721, 23.898], [7.042, 1.882, 20.128], [8.865, 7.085, 24.188], [10.62, 8.5, 23.702], [1.969, 9.993, 21.486], [8.912, 1.972, 22.031], [10.617, 9.747, 25.289], [1.867, 2.498, 22.118], [3.618, 5.972, 23.901], [3.348, 5.06, 20.982], [5.269, 9.78, 21.575], [1.866, 7.085, 24.186], [7.766, 1.572, 16.187], [9.88, 5.99, 18.335], [7.136, 6.875, 20.144], [8.867, 8.454, 25.659], [8.866, 0.396, 25.717], [7.12, 3.134, 21.61], [0.32, 2.053, 20.015], [5.658, 4.353, 21.126], [10.618, 3.247, 23.708], [8.75, 0.605, 20.268], [0.195, 8.785, 21.6], [3.684, 3.175, 21.557], [1.788, 1.363, 17.535], [5.368, 1.836, 24.188], [3.618, 8.498, 23.704], [1.867, 5.645, 25.713], [5.366, 5.645, 25.715], [5.209, 6.084, 20.336], [1.867, 1.835, 24.19], [8.868, 3.204, 25.663], [6.603, 6.48, 16.546], [5.327, 1.968, 22.04], [8.863, 5.645, 25.716], [7.116, 5.971, 23.9], [1.875, 7.43, 22.068], [7.12, 8.5, 23.703], [1.866, 8.454, 25.657], [7.119, 0.723, 23.9], [1.868, 0.395, 25.716], [3.502, 8.735, 21.599], [10.616, 4.499, 25.292], [5.0, 8.522, 13.719], [0.378, 5.129, 21.024], [8.954, 7.228, 21.992], [8.869, 1.837, 24.191], [10.615, 5.972, 23.902], [0.126, 10.086, 13.457], [3.57, 7.425, 19.991], [9.964, 0.169, 16.011], [1.659, 3.418, 17.136], [9.445, 2.74, 14.183], [8.613, 4.776, 15.73], [5.378, 8.279, 18.108], [1.437, 10.238, 16.33], [1.368, 9.331, 18.135], [6.376, 9.854, 12.454], [2.486, 9.694, 14.417], [7.111, 8.226, 16.915], [4.731, 5.58, 18.42], [7.166, 5.063, 14.463], [3.633, 9.883, 19.408], [6.034, 9.677, 15.983], [10.552, 7.69, 17.858], [8.957, 9.713, 14.299], [10.49, 10.089, 20.067], [1.991, 6.264, 15.313], [3.14, 4.676, 16.199], [3.448, 9.729, 16.696], [0.244, 7.518, 19.995], [5.954, 2.06, 16.387], [8.131, 8.299, 15.417], [8.733, 8.387, 17.964], [4.426, 9.95, 15.037], [5.536, 1.43, 18.037], [3.504, 8.35, 18.101], [2.017, 6.938, 18.111], [8.018, 8.689, 12.767], [8.991, 0.936, 18.346], [0.611, 7.742, 16.058], [6.812, 3.076, 14.109], [2.942, 6.715, 13.643], [4.762, 5.596, 16.573]]}, "run_times": ["melt and quench of 2 cells with the learned potential PET-MAD, 64 runs (180 atoms): 2,666 to 7,675 s each on 4 vCPUs (AMD EPYC, Intel Xeon).", "r²SCAN relaxation, 128 runs (180 atoms): 144 to 955 s each on 16 vCPUs (AMD EPYC, Intel Xeon).", "HSE06 single point, 4 runs (180 atoms): 532 to 933 s each on 16 vCPUs (AMD EPYC)."]}